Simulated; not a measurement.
{"reaction": "ZrCp2Cl2 + H2O → ZrCp2Cl(OH) + HCl", "what": "Exchange of Cl in dichlorobis(cyclopentadienyl)zirconium with H2O, in the gas", "ligands": {"Cp": "cyclopentadienyl", "OH": "hydroxo"}, "about": "Each species is calculated as one uncharged molecule in vacuum, in its lowest form found, whatever its form in a real solid, liquid or vapour. Molecules are chosen to fill series, and some have never been made.", "series": ["Exchange of Cl in MCp2Cl2 with H2O, in the gas", "Exchange of Cl in ZrCp2Cl2 with a co-reactant, in the gas"], "method": {"program": "The DFT code, in Gaussian basis sets, with all electrons and scalar relativity (X2C).", "structures": "Shapes, conformers and spins were searched with the learned potential OrbMol-v2. The lowest few of each spin were then relaxed in PBE0-D3(BJ), which also gave the harmonic vibrations. That used x2c-TZVPPall on C and H, and the energies' basis on other atoms.", "energies": "Single points on those structures, each with a search for lower electronic states, in x2c-TZVPPall (quadruple zeta from K on) with added diffuse functions, and with no counterpoise correction. Open shells are unrestricted, and so is a singlet where that lowers it. Each species has the spin that is lowest in ωB97M-V, which is the main method. ωB97M(2) is a double hybrid.", "CCSD(T)": "On restricted Hartree–Fock orbitals, in x2c-TZVPPall, plus MP2's change on going to x2c-QZVPPall with added diffuse functions. Hf to Hg instead have cc-pwCVTZ-PP and cc-pwCVQZ-PP, with core potentials. The valence is correlated, with any shells just under it, and the rest is frozen. It isn't extrapolated to a complete basis.", "thermal_terms": "An ideal gas at 1 bar, of rigid rotors with PBE0-D3(BJ)'s unscaled harmonic vibrations. The entropy of modes under about 100 cm⁻¹ is damped by Grimme's formula. Only one conformer counts, so entropies and free energies of floppy molecules are rough. All the methods share these terms, and the spin–orbit shift.", "charges_and_bond_orders": "Intrinsic charges and spin populations come from the DFT code's own form of intrinsic atomic orbitals, and bond orders are Wiberg–Mayer indices in similar orbitals.", "spin_orbit_coupling": "Its shift is that of self-consistent two-component PBE0, in a triple-zeta basis with spin–orbit core potentials on heavy atoms. A light degenerate radical has its first-order lowering instead, and a free F, Cl or Br atom has its hydride's shift plus that lowering (an atom's from the DFT code's built-in PBE atom)."}, "check_against_measurements": "This reaction counts as unchecked, as the check had too few cases like it. On 30 measured exchange enthalpies (nearly all the mean, per ligand, of replacing all of a centre's halides, methyls or hydrides with HF or water), ωB97M-V is off by a mean of 5 kJ/mol (11%), and passes the marks that were set beforehand.", "check_of_the_search": "Of 139 random reactions that were searched again, with 2.5 times the effort and other random starts, 0 of 263 species and 2 of 32 saddles came out over 4 kJ/mol lower. The largest fall in a barrier was 41 kJ/mol (13%). The reaction enthalpies moved by a mean of 0.1 kJ/mol (0.04%). That leaves out 1 whose repeat hadn't ended.", "products_less_reactants": {"enthalpy_at_298_K_kJ_per_mol": {"ωB97M-V": 48.4, "PBE0-D3(BJ)": 54.8, "r²SCAN-D4": 46.1, "ωB97M(2)": 50.5, "CCSD(T)": 51.0}, "agreement": "The 5 values agree on its sign. They span 9 kJ/mol, or 18% of ωB97M-V's.", "its_parts_kJ_per_mol": {"ωB97M-V electronic energy": 57.6, "spin–orbit shift": 0.0, "PBE0-D3(BJ) zero-point energy": -8.8, "heating to 298 K": -0.5}, "PBE0-D3(BJ)_entropy_at_298_K_J_per_mol_K": 4, "ωB97M-V_Gibbs_energy_at_1_bar_kJ_per_mol": {"298 K": 47, "500 K": 46, "700 K": 44}, "D3(BJ)_dispersion's_part_of_PBE0's_value_kJ_per_mol": 4.8}, "barrier": {"path": "One step, in the reactant's spin, in which one molecule of the co-reactant binds to the centre, and passes a hydrogen to the leaving ligand's donor atom. No other mechanism was searched, and one may be faster. Any complex of the two reactants isn't calculated here. Where a Lewis acid meets a base such as NH3 or H2O, the barrier from their complex can be higher by 100 kJ/mol or more.", "search": "It's the lowest found in 32 tries with the learned potential OrbMol-v2, refined in PBE0-D3(BJ). It was followed downhill to both sides in PBE0-D3(BJ) too. ", "check_against_measurements": "This kind of step is unchecked, as the check had no such case. A check on 9 measured activation energies (of β-hydride elimination from alkyls of B, Al and Ga, and of the decay of SiH4, Si2H6 and GeH4) missed its marks, as only 5 gave a saddle in PBE0. With ωB97M-V added for such saddles, 9 of the same cases give one, and ωB97M-V is off by a mean of 10 kJ/mol (6.3%), and most on Si2H6, whose saddle lies under its products. Its changes between like molecules are 83% off, and too few are clear for a verdict.", "notes": ["In enthalpy the saddle lies below the separate products, so parting those takes more than this barrier."], "from_the_separate_reactants_to_the_saddle_without_tunnelling": {"enthalpy_at_298_K_kJ_per_mol": {"ωB97M-V": 23.0, "PBE0-D3(BJ)": 22.3, "r²SCAN-D4": 17.8, "ωB97M(2)": 29.6, "CCSD(T)": 29.5}, "agreement": "The 5 values agree on its sign. They span 12 kJ/mol, or 51% of ωB97M-V's.", "its_parts_kJ_per_mol": {"ωB97M-V electronic energy": 26.3, "spin–orbit shift": 0.0, "PBE0-D3(BJ) zero-point energy": 2.7, "heating to 298 K": -6.1}, "PBE0-D3(BJ)_entropy_at_298_K_J_per_mol_K": -156, "ωB97M-V_Gibbs_energy_at_1_bar_kJ_per_mol": {"298 K": 70, "500 K": 102, "700 K": 135}, "D3(BJ)_dispersion's_part_of_PBE0's_value_kJ_per_mol": -9.6}, "saddle_in_PBE0-D3(BJ)": {"imaginary_wavenumber_cm⁻¹": 86, "breaking": [{"bond": "O–H", "length_Å": 1.078, "order": 0.53}, {"bond": "Zr–Cl", "length_Å": 3.569, "order": 0.09}], "forming": [{"bond": "Cl–H", "length_Å": 1.709, "order": 0.34}, {"bond": "Zr–O", "length_Å": 2.177, "order": 0.48}], "moving_hydrogen's_intrinsic_charge_e": 0.33, "centre's_intrinsic_charge_e": 1.37, "atoms_Å": "Zr 0.000 0.000 0.000; C -2.400 0.270 -0.558; C -2.047 -1.038 -0.970; C -1.138 -0.926 -2.040; C -0.928 0.448 -2.291; C -1.717 1.182 -1.386; H -3.066 0.538 0.247; H -2.423 -1.960 -0.558; H -0.655 -1.742 -2.553; H -0.247 0.858 -3.020; H -1.749 2.255 -1.277; C 1.345 -0.672 2.019; C 0.434 0.307 2.454; C -0.870 -0.212 2.316; C -0.759 -1.532 1.822; C 0.607 -1.811 1.625; H 2.418 -0.571 1.962; H 0.658 1.310 2.784; H -1.776 0.325 2.545; H -1.576 -2.210 1.636; H 1.021 -2.722 1.223; Cl 1.921 -0.898 -1.163; Cl -1.158 3.089 1.361; O 0.886 1.985 -0.117; H 0.199 2.594 0.448; H 1.786 2.142 0.175"}}, "rates": {"method": "Transition-state theory for this one path, with no tunnelling or recrossing, for a free precursor molecule in 100 Pa of the co-reactant. It's capped where the step or its reverse would outrun the collisions of hard spheres 5 Å across. Where the two bind by over about 90 kJ/mol, most of the precursor can be held as their complex, and reacts more slowly than this. It's the forward rate alone, in the high-pressure limit, so a small molecule at a reactor's pressure can be far slower, and a surface far faster. The rates aren't checked against measurements, and an error of 10 kJ/mol changes one 8-fold at 300 °C. The methods share their entropies, whose error can be tenfold too, and isn't in the spread.", "200 °C": {"log10_of_the_rate_per_s": {"ωB97M-V": -0.8, "PBE0-D3(BJ)": -0.7, "r²SCAN-D4": -0.2, "ωB97M(2)": -1.5, "CCSD(T)": -1.5}, "spread_across_methods_in_powers_of_ten": 1.3, "in_ωB97M-V": {"set_by": "the saddle", "ΔH_kJ_per_mol": 22, "log10_of_the_prefactor_of_exp(−ΔH/RT)_per_s": 1.7}}, "300 °C": {"log10_of_the_rate_per_s": {"ωB97M-V": -0.3, "PBE0-D3(BJ)": -0.3, "r²SCAN-D4": 0.2, "ωB97M(2)": -0.9, "CCSD(T)": -0.9}, "spread_across_methods_in_powers_of_ten": 1.1, "in_ωB97M-V": {"set_by": "the saddle", "ΔH_kJ_per_mol": 23, "log10_of_the_prefactor_of_exp(−ΔH/RT)_per_s": 1.7}}, "400 °C": {"log10_of_the_rate_per_s": {"ωB97M-V": 0.0, "PBE0-D3(BJ)": 0.1, "r²SCAN-D4": 0.4, "ωB97M(2)": -0.5, "CCSD(T)": -0.5}, "spread_across_methods_in_powers_of_ten": 0.9, "in_ωB97M-V": {"set_by": "the saddle", "ΔH_kJ_per_mol": 23, "log10_of_the_prefactor_of_exp(−ΔH/RT)_per_s": 1.8}}}, "species": [{"species": "ZrCp2Cl2", "name": "dichlorobis(cyclopentadienyl)zirconium", "formula": "C10H10Cl2Zr", "spin": "singlet", "starts_relaxed": {"by the learned potential": 32, "by DFT, until clearly higher": 1}, "in_PBE0-D3(BJ)": {"bonds_to_the_centre": [{"ligand": "Cp", "count": 2, "binds": "by 5 of its 5 possible donor atoms", "distances_Å": {"Zr–C": [2.493, 2.501, 2.518, 2.531, 2.534]}, "sum_of_those_bonds'_orders": 1.29, "ligand's_intrinsic_charge_e": -0.2}, {"ligand": "Cl", "count": 2, "distances_Å": {"Zr–Cl": 2.417}, "bond_order": 0.85, "relaxed_force_constant_N_per_m": 170, "ligand's_intrinsic_charge_e": -0.42}], "angles_degrees": {"Cl–Zr–Cl": [100], "Cl–Zr–Cp": [105, 107], "Cp–Zr–Cp": [129]}, "centre's_charge_e": {"intrinsic": 1.25, "Bader": 2.18}, "dipole_moment_D": 4.56, "highest_filled_level_eV": -6.99, "orbital_gap_eV": 5.2, "zero_point_energy_kJ_per_mol": 452.9, "entropy_at_298_K_J_per_mol_K": 470, "strongest_harmonic_infrared_bands_[cm⁻¹,km/mol]": [[285, 21], [354, 81], [362, 37], [831, 336], [1043, 28]], "atoms_Å": "Zr 0.000 0.000 0.000; C -2.323 0.314 -0.920; C -2.142 -1.066 -0.729; C -1.140 -1.504 -1.630; C -0.732 -0.391 -2.394; C -1.444 0.733 -1.945; H -2.987 0.953 -0.359; H -2.672 -1.684 -0.021; H -0.772 -2.513 -1.734; H 0.037 -0.392 -3.148; H -1.317 1.747 -2.290; C 1.544 -0.577 1.920; C 0.311 -0.244 2.502; C -0.642 -1.199 2.090; C 0.023 -2.151 1.279; C 1.369 -1.762 1.169; H 2.458 -0.009 1.996; H 0.111 0.625 3.107; H -1.684 -1.214 2.369; H -0.425 -3.021 0.825; H 2.130 -2.257 0.587; Cl 2.079 0.301 -1.195; Cl -0.395 2.260 0.760"}}, {"species": "H2O", "name": "water", "formula": "H2O", "smiles": "O", "spin": "singlet"}, {"species": "ZrCp2Cl(OH)", "name": "chlorobis(cyclopentadienyl)(hydroxo)zirconium", "formula": "C10H11ClOZr", "spin": "singlet", "starts_relaxed": {"by the learned potential": 32, "by DFT, until clearly higher": 2}, "in_PBE0-D3(BJ)": {"bonds_to_the_centre": [{"ligand": "Cp", "count": 1, "binds": "by 5 of its 5 possible donor atoms", "distances_Å": {"Zr–C": [2.511, 2.517, 2.532, 2.544, 2.55]}, "sum_of_those_bonds'_orders": 1.21, "ligand's_intrinsic_charge_e": -0.27}, {"ligand": "Cp", "count": 1, "binds": "by 5 of its 5 possible donor atoms", "distances_Å": {"Zr–C": [2.509, 2.527, 2.535, 2.539, 2.545]}, "sum_of_those_bonds'_orders": 1.21, "ligand's_intrinsic_charge_e": -0.25}, {"ligand": "Cl", "count": 1, "distances_Å": {"Zr–Cl": 2.437}, "bond_order": 0.8, "relaxed_force_constant_N_per_m": 161, "ligand's_intrinsic_charge_e": -0.46}, {"ligand": "OH", "count": 1, "distances_Å": {"Zr–O": 1.972}, "bond_order": 0.97, "relaxed_force_constant_N_per_m": 274, "ligand's_intrinsic_charge_e": -0.39}], "angles_degrees": {"Cl–Zr–Cp": [106], "Cl–Zr–O": [101], "Cp–Zr–Cp": [129], "Cp–Zr–O": [104, 107]}, "centre's_charge_e": {"intrinsic": 1.37, "Bader": 2.27}, "dipole_moment_D": 3.71, "highest_filled_level_eV": -6.8, "orbital_gap_eV": 5.77, "zero_point_energy_kJ_per_mol": 482.9, "entropy_at_298_K_J_per_mol_K": 475, "strongest_harmonic_infrared_bands_[cm⁻¹,km/mol]": [[364, 96], [530, 230], [822, 298], [830, 45], [3950, 83]], "atoms_Å": "Zr 0.000 0.000 0.000; C -1.180 0.332 -2.198; C -1.658 1.366 -1.373; C -2.398 0.786 -0.326; C -2.402 -0.613 -0.517; C -1.647 -0.896 -1.670; H -0.573 0.456 -3.082; H -1.447 2.416 -1.490; H -2.867 1.322 0.485; H -2.873 -1.343 0.122; H -1.465 -1.876 -2.083; C 1.500 -1.340 -1.530; C 2.317 -0.346 -0.970; C 2.430 -0.604 0.418; C 1.694 -1.762 0.707; C 1.090 -2.207 -0.486; H 1.224 -1.425 -2.569; H 2.755 0.490 -1.493; H 2.959 0.010 1.129; H 1.537 -2.182 1.687; H 0.453 -3.072 -0.590; Cl 0.825 2.269 0.333; O -0.553 -0.475 1.832; H -1.401 -0.266 2.219"}}, {"species": "HCl", "name": "hydrogen chloride", "formula": "HCl", "smiles": "Cl", "spin": "singlet"}], "run_times": ["search over shapes, conformers and spins, with the learned potential OrbMol-v2, 4 runs (2 to 24 atoms): 9 to 182 s each on 4 vCPUs (AMD EPYC).", "PBE0-D3(BJ) relaxations and vibrations, in the DFT code, 2 runs (23 to 24 atoms): 294 to 531 s each on 16 vCPUs (AMD EPYC).", "single points in four functionals, with PBE0's charges and bond orders, in the DFT code, 3 runs (23 to 26 atoms): 165 to 246 s each on 16 vCPUs (AMD EPYC).", "PBE0-D3(BJ) relaxations and vibrations, in the DFT code, 2 runs (2 to 3 atoms): 4 to 7 s each on 4 vCPUs (AMD EPYC).", "single points in four functionals, with PBE0's charges and bond orders, in the DFT code, 2 runs (2 to 3 atoms): 8 to 13 s each on 4 vCPUs (AMD EPYC).", "PBE0 single points without and with spin–orbit coupling, in the DFT code, 3 runs (23 to 26 atoms): 49 to 57 s each on 8 vCPUs (AMD EPYC).", "CCSD(T) in a triple-zeta basis, and MP2 in a quadruple-zeta one, in the DFT code, 2 runs (23 to 24 atoms): 43 to 44 s each on one H200.", "PBE0 single points without and with spin–orbit coupling, in the DFT code, 2 runs (2 to 3 atoms): 3 s each on 4 vCPUs (AMD EPYC).", "CCSD(T) in a triple-zeta basis, and MP2 in a quadruple-zeta one, in the DFT code, 2 runs (2 to 3 atoms): 3 s each on 4 vCPUs (AMD EPYC).", "search for the saddle point, with the learned potential OrbMol-v2 (26 atoms): 659 s on 4 vCPUs (AMD EPYC).", "PBE0-D3(BJ) saddle search and vibrations, in the DFT code (26 atoms): 952 s on 16 vCPUs (AMD EPYC).", "CCSD(T) in a triple-zeta basis, and MP2 in a quadruple-zeta one, in the DFT code (26 atoms): 76 s on one H100."]}